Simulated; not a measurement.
{"formula": "Ag2AuF", "space_group": "P4/mmm", "property": "electric field gradients and quadrupole couplings", "method": {"name": "r²SCAN", "program": "dft", "known_error": "These runs use's own PAW data, which differ from the ground state's."}, "notes": ["The gradients are for atoms at rest. Vzz is the tensor's principal value of largest size. A coupling is the size of eQVzz/h, for the isotope's tabulated quadrupole moment Q (Stone, IAEA, INDC(NDS)-0833, 2021).", "Spin–orbit coupling is left out, which can move the gradients at and beside Au. In our tests it moved some heavy elements' by next to nothing, and Bi's in Bi₂Se₃ by over half."], "caution": "Some of these results are doubtful; see the notes after them.", "values": {"sites": {"Ag": {"Vzz_1e21_V_per_m2": -2.61, "asymmetry": 0.0}, "Au": {"Vzz_1e21_V_per_m2": 6.68, "asymmetry": 0.0, "Vzz_axis": "along c", "isotope": "197Au", "quadrupole_coupling_size_MHz": 88.4, "highest_NQR_line_MHz": 44.2}, "F": {"Vzz_1e21_V_per_m2": 1.1, "asymmetry": 0.0}}}, "structure": {"cell": {"a": 2.893, "c": 7.295}, "sites": [["Ag", "2g", 0, 0, 0.2818], ["Au", "1c", 0.5, 0.5, 0], ["F", "1d", 0.5, 0.5, 0.5]], "relaxed_in": "r²SCAN", "starting_structure": "a calculated one from the Alexandria database"}, "ground_state": {"method": "r²SCAN", "program": "dft", "energy_above_hull_meV_per_atom": 2, "magnetic_order": "none"}, "notes_on_the_results": {"notes": ["By Löwdin's projections in the DFT code, Au's d orbitals hold 9.78 electrons, and dxy + dx²−y² − (dxz + dyz)/2 − dz² is −0.01, with z along the axis of Vzz. These counts move charge from anions to cations, so they compare only between sites with like neighbours, and to about 0.03 electron. A positive imbalance makes Vzz more positive, but uneven p orbitals, which aren't counted, often outweigh it.", "The gradient at Au is less sure than the known error says. Those of linear gold(I) were 11 to 38% too small, and those of square-planar gold(III) up to 1.9 mm/s off, most of all where the measured one is near zero.", "At Ag and F, a coarser mesh of k-points may change the gradient by up to a quarter, or by 0.04 × 10²¹ V/m² where it is small."]}, "run_times": {"this_property": ["r²SCAN single point with electric field gradients (4 atoms, 16,038 k-points): 2.1 min on 4 vCPUs (Intel Xeon).", "r²SCAN single point with electric field gradients on a coarser k-mesh as a check (4 atoms, 6,272 k-points): 69 s on 4 vCPUs (Intel Xeon).", "r²SCAN single point (4 atoms, 3,468 k-points): 20 s on 4 vCPUs (AMD EPYC).", "Together these used 14 vCPU-minutes."]}}